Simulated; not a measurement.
{"formula": "Na2La2Ti3O10", "space_group": "I4/mmm", "property": "electric field gradients and quadrupole couplings", "method": {"name": "r²SCAN", "program": "dft", "known_error": "In our tests on 74 crystals, 83 quadrupole couplings of various elements lay typically 10% from the measured ones, and within 25% four times in five, though small ones can be far off."}, "notes": ["The gradients are for atoms at rest. Vzz is the tensor's principal value of largest size. A coupling is the size of eQVzz/h, for the isotope's tabulated quadrupole moment Q (Stone, IAEA, INDC(NDS)-0833, 2021). A site's number counts its element's sites in the structure's order.", "The remaining notes are on the crystal's structure and ground state.", "The gap in r²SCAN is typically 20 to 30% too narrow, by our tests."], "caution": "Some of these results are doubtful; see the notes after them.", "values": {"sites": {"Na": {"Vzz_1e21_V_per_m2": -0.78, "asymmetry": 0.0, "Vzz_axis": "along c (towards a neighbouring O)", "isotope": "23Na", "quadrupole_coupling_size_MHz": 1.96, "highest_NQR_line_MHz": 0.979}, "La": {"Vzz_1e21_V_per_m2": 2.28, "asymmetry": 0.0, "isotope": "139La", "quadrupole_coupling_size_MHz": 11.4, "highest_NQR_line_MHz": 2.43}, "Ti1": {"Vzz_1e21_V_per_m2": -1.25, "asymmetry": 0.0, "isotope": "49Ti", "quadrupole_coupling_size_MHz": 7.45, "highest_NQR_line_MHz": 1.6}, "Ti2": {"Vzz_1e21_V_per_m2": -1.18, "asymmetry": 0.0, "isotope": "49Ti", "quadrupole_coupling_size_MHz": 7.05, "highest_NQR_line_MHz": 1.51}, "O1": {"Vzz_1e21_V_per_m2": -0.135, "asymmetry": 0.43, "isotope": "17O", "quadrupole_coupling_size_MHz": 0.083, "highest_NQR_line_MHz": 0.024}, "O2": {"Vzz_1e21_V_per_m2": -0.81, "asymmetry": 0.0, "isotope": "17O", "quadrupole_coupling_size_MHz": 0.499, "highest_NQR_line_MHz": 0.15}, "O3": {"Vzz_1e21_V_per_m2": -2.56, "asymmetry": 0.0, "isotope": "17O", "quadrupole_coupling_size_MHz": 1.58, "highest_NQR_line_MHz": 0.475}, "O4": {"Vzz_1e21_V_per_m2": 1.65, "asymmetry": 0.81, "isotope": "17O", "quadrupole_coupling_size_MHz": 1.02, "highest_NQR_line_MHz": 0.278}}}, "structure": {"cell": {"a": 3.843, "c": 28.59}, "sites": [["Na", "4e", 0, 0, 0.2886], ["La", "4e", 0, 0, 0.4246], ["Ti", "2a", 0, 0, 0], ["Ti", "4e", 0, 0, 0.1485], ["O", "4c", 0, 0.5, 0], ["O", "4e", 0, 0, 0.0674], ["O", "4e", 0, 0, 0.2092], ["O", "8g", 0, 0.5, 0.134]], "relaxed_in": "r²SCAN", "starting_structure": "a measured one from the Crystallography Open Database"}, "ground_state": {"method": "r²SCAN", "program": "dft", "energy_above_hull_meV_per_atom": 6, "magnetic_order": "none"}, "notes_on_the_results": {"notes": ["Where the asymmetry is near 1, Vzz's sign and axis say little."]}, "run_times": {"this_property": ["r²SCAN single point with electric field gradients (17 atoms, 200 k-points): 12 s on 4 vCPUs (AMD EPYC)."]}}